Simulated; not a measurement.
{"formula": "Ca8IrSn2", "space_group": "C2/m", "property": "electric field gradients and quadrupole couplings", "method": {"name": "r²SCAN", "program": "dft", "known_error": "These runs use's own PAW data, which differ from the ground state's."}, "notes": ["The gradients are for atoms at rest. Vzz is the tensor's principal value of largest size. A coupling is the size of eQVzz/h, for the isotope's tabulated quadrupole moment Q (Stone, IAEA, INDC(NDS)-0833, 2021). A site's number counts its element's sites in the structure's order.", "Spin–orbit coupling is left out, which can move the gradients at and beside Ir and Sn. In our tests it moved some heavy elements' by next to nothing, and Bi's in Bi₂Se₃ by over half."], "caution": "Some of these results are doubtful; see the notes after them.", "values": {"sites": {"Ca1": {"Vzz_1e21_V_per_m2": -2.76, "asymmetry": 0.2, "isotope": "43Ca", "quadrupole_coupling_size_MHz": 2.72, "highest_NQR_line_MHz": 0.581}, "Ca2": {"Vzz_1e21_V_per_m2": -2.74, "asymmetry": 0.0, "isotope": "43Ca", "quadrupole_coupling_size_MHz": 2.7, "highest_NQR_line_MHz": 0.579}, "Ca3": {"Vzz_1e21_V_per_m2": -0.59, "asymmetry": 0.76, "isotope": "43Ca", "quadrupole_coupling_size_MHz": 0.582, "highest_NQR_line_MHz": 0.117}, "Ca4": {"Vzz_1e21_V_per_m2": 2.66, "asymmetry": 0.34, "isotope": "43Ca", "quadrupole_coupling_size_MHz": 2.62, "highest_NQR_line_MHz": 0.555}, "Ir": {"Vzz_1e21_V_per_m2": 6.53, "asymmetry": 0.72, "Vzz_axis": "at 53° to its shortest bond (to Ca)", "isotope": "191Ir", "quadrupole_coupling_size_MHz": 129, "highest_NQR_line_MHz": 69.8}, "Sn": {"Vzz_1e21_V_per_m2": -6.65, "asymmetry": 0.91}}}, "structure": {"cell": {"a": 18.746, "b": 5.304, "c": 7.148, "beta": 109.24}, "sites": [["Ca", "4i", 0.0954, 0, 0.4124], ["Ca", "4i", 0.1448, 0, 0.9377], ["Ca", "4i", 0.2953, 0, 0.7239], ["Ca", "4i", 0.4806, 0, 0.2027], ["Ir", "2a", 0, 0, 0], ["Sn", "4i", 0.317, 0, 0.2957]], "relaxed_in": "r²SCAN", "starting_structure": "a calculated one from the Alexandria database"}, "ground_state": {"method": "r²SCAN", "program": "dft", "energy_above_hull_meV_per_atom": 53, "magnetic_order": "none"}, "notes_on_the_results": {"notes": ["By Löwdin's projections in the DFT code, Ir's d orbitals hold 8.30 electrons, and dxy + dx²−y² − (dxz + dyz)/2 − dz² is −0.03, with z along the axis of Vzz. These counts move charge from anions to cations, so they compare only between sites with like neighbours, and to about 0.03 electron. A positive imbalance makes Vzz more positive, but uneven p orbitals, which aren't counted, often outweigh it.", "The gradient at Ir is less sure than the known error says.", "At Ca1, Ca2, Ca3, Ca4 and Sn, a coarser mesh of k-points may change the gradient by up to a quarter, or by 0.04 × 10²¹ V/m² where it is small.", "Where the asymmetry is near 1, Vzz's sign and axis say little."]}, "run_times": {"this_property": ["r²SCAN single point with electric field gradients (11 atoms, 576 k-points): 3.5 min on 4 vCPUs (Intel Xeon).", "r²SCAN single point with electric field gradients on a coarser k-mesh as a check (11 atoms, 315 k-points): 2.4 min on 4 vCPUs (Intel Xeon).", "r²SCAN single point (11 atoms, 315 k-points): 19 s on 16 vCPUs (AMD EPYC).", "Together these used 29 vCPU-minutes."]}}